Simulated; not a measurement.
{"formula": "NbGa2Al", "space_group": "I-4m2", "property": "electron–phonon coupling and superconductivity", "method": {"name": "Harmonic phonons and their coupling to the electrons by linear response in r²SCAN, without spin–orbit coupling, and then the isotropic Eliashberg equations, with an assumed μ* of 0.13, the conventional value (arXiv:cond-mat/9604124), which we take at the phonons' root mean square energy", "program": "dft", "known_error": "In our tests on 39 superconductors it gave 0.3 to 5.5 times the measured transition temperature, and typically 1.3 times, on 20 its λ was typically 1.5 times the value inferred from experiment, and a few metals that hardly superconduct, or don't, got transitions of up to 12 K."}, "notes": ["The mesh of phonons stands for a supercell 11 Å wide. The electrons' smearing of 0.4 eV, with which the phonons were calculated, can hide a weak charge-density wave. For the sums over the Fermi surface, the phonons and their coupling were interpolated onto a much denser mesh.", "A transition temperature of zero means that none was found down to 0.1 K."], "values": {"electron_phonon_coupling_lambda": 0.08, "lambda_by_the_element_that_moves": {"Nb": 0.02, "Ga": 0.04, "Al": 0.02}, "three_lowest_branches_share_of_lambda_percent": 19, "most_strongly_coupled_share_of_the_zone_that_gives_half_of_lambda_percent": 4, "superconducting_temperature_K": 0.0, "superconducting_temperature_at_other_mu_star_K": {"0.10": 0, "0.16": 0}, "superconducting_temperature_anisotropic_K": 0.0, "sommerfeld_coefficient_with_phonon_enhancement_mJ_per_K2_per_mol_of_formula_units": 1.3, "states_of_both_spins_at_fermi_level_per_eV_per_atom": 0.13, "plasma_energy_eV": 2.0, "root_mean_square_fermi_speed_1e6_m_per_s": 0.44, "coupling_weighted_logarithmic_mean_phonon_energy_meV": 22, "coupling_weighted_root_mean_square_phonon_energy_meV": 27, "lambda_times_mean_square_phonon_energy_meV2": 59, "phonon_energy_below_which_half_of_lambda_lies_meV": 26, "highest_phonon_energy_meV": 41}, "structure": {"cell": {"a": 3.796, "c": 8.698}, "sites": [["Nb", "2a", 0, 0, 0], ["Ga", "2b", 0, 0, 0.5], ["Ga", "2c", 0, 0.5, 0.25], ["Al", "2d", 0, 0.5, 0.75]], "relaxed_in": "r²SCAN", "starting_structure": "a calculated one from the Alexandria database"}, "ground_state": {"method": "r²SCAN", "program": "dft", "energy_above_hull_meV_per_atom": 0, "magnetic_order": "none"}, "notes_on_the_results": {"notes": ["With an eighth of the points on the mesh for the Fermi surface, λ comes out within 1%. The density of states on the mesh for the Fermi surface is 10% below the converged one, so λ is probably about as much too low. The figure that is given for the states at the Fermi level is the converged one, and not the mesh's. There were 2 runs, in which the phonons' mesh, the k-points and the Fermi surface's mesh stood for supercells of the following widths. At 11, 34 and 84 Å, the Fermi surface wasn't well resolved, and λ was 0.080. The run at 11, 34 and 114 Å gave this result. The phonons' own mesh wasn't refined. The phonons were calculated directly at none of the wavevectors that would double the primitive cell, so an instability there could be missed."]}, "run_times": {"this_property": ["r²SCAN single point (4 atoms, 147 k-points): 5 s on 4 vCPUs (Intel Xeon).", "r²SCAN relaxation (4 atoms, 600 k-points, 2 steps): 10 s on 4 vCPUs (Intel Xeon).", "r²SCAN relaxation (4 atoms, 3,888 k-points, 3 steps): 11 s on 16 vCPUs (Intel Xeon).", "r²SCAN DFPT electron–phonon coupling with its ground state, Boltzmann resistivity and Eliashberg equations (4 atoms, 9×9×9 k-mesh, 3×3×3 q-mesh, 22×22×22 fine k- and q-mesh): 28 min on 16 vCPUs (Intel Xeon).", "r²SCAN DFPT electron–phonon coupling with its ground state, Boltzmann resistivity and Eliashberg equations (4 atoms, 9×9×9 k-mesh, 3×3×3 q-mesh, 30×30×30 fine k- and q-mesh): 7.9 min on 60 vCPUs (Intel Xeon).", "Together these used 15 vCPU-hours."]}}